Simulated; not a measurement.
{"formula": "MgAu2O4", "space_group": "I4_1/a", "property": "relaxed structure and formation energy", "method": {"name": "r²SCAN", "program": "our DFT code", "known_error": "On oxides and halides in our tests, it missed measured formation enthalpies by 0.07 eV per atom and volumes by 1% on average. Its competing phases and elements may have used any of our builds. Put on one zero, their energies agreed within 0.13 meV per atom in nine of ten, but about one magnetic run in fifty ended in another state."}, "notes": ["The values with spin–orbit coupling rest on a further run, with no atom moved. All the others leave it out. In our tests on six compounds, our DFT code and VASP differed by 0.01 eV per atom on average in the coupling's effect on the formation energy.", "The hull is built from a list of measured and predicted phases of these elements, in the same method. Most of those were relaxed by a learned potential and then loosely by DFT, which in a few left the potential's cell as it was.", "In our tests the cohesive energies of 22 transition metals missed by 0.4 eV per atom on average, and a compound carries its elements' errors in proportion.", "The formation energy is relative to hcp Mg, fcc Au and O₂ molecules.", "In our tests on compounds of Rh, Ir, Pd, Pt or Au with oxygen or a halogen, the gap in r²SCAN was typically 30 to 50% narrower than HSE06's, which may itself be too wide.", "With spin–orbit coupling a gap in r²SCAN is usually too narrow, so it needn't be nearer the real one than the gap without."], "caution": "Some of these results are doubtful; see the notes after them.", "structure": {"origin_choice": 2, "cell": {"a": 5.697, "c": 10.212}, "sites": [["Mg", "4a", 0, 0.25, 0.125], ["Au", "8d", 0, 0, 0.5], ["O", "16f", 0.1852, 0.0607, 0.3351]], "relaxed_in": "r²SCAN", "before_relaxation": {"source": "a guess, made by putting other elements into another crystal's structure, and relaxing or resizing it with learned potentials", "space_group": "I4_1/a", "origin_choice": 2, "cell": {"a": 5.694, "c": 10.249}, "sites": [["Mg", "4a", 0, 0.25, 0.125], ["Au", "8d", 0, 0, 0.5], ["O", "16f", 0.1863, 0.0611, 0.3357]]}}, "values": {"formation_energy_eV_per_atom": -0.969, "energy_above_hull_meV_per_atom": 0, "cohesive_energy_eV_per_atom": 3.81, "band_gap_eV": 1.86, "gap_is_direct": true, "least_direct_gap_eV": 1.86, "density_g_per_cm3": 9.66, "volume_Å3_per_atom": 11.84, "magnetic_order": "none", "formation_energy_with_spin_orbit_eV_per_atom": -0.996, "band_gap_with_spin_orbit_eV": 1.71, "least_direct_gap_with_spin_orbit_eV": 1.71, "dimensions_of_bonding": 3, "is_polar": false, "nearest_neighbours_Å": {"Au–O": 2.01, "Mg–O": 2.13}, "neighbours": {"Mg": "8 O (4 at 2.13 and 4 at 2.62 Å)", "Au": "4 O (2 at 2.01 and 2 at 2.02 Å) and 2 Au at 2.85 Å [AuO₄ square, angles 82 to 98°]", "O": "2 Au at 2.01 and 2.02 Å and 2 Mg at 2.13 and 2.62 Å"}, "shortest_distances_of_other_pairs_Å": {"Mg–Au": 3.43, "Mg–Mg": 3.83}, "lowest_mixture_of_other_formulas": [{"formula": "Au2O3", "space_group": "Fdd2", "share_of_atoms": 0.714, "formation_energy_eV_per_atom": -0.144, "structure_is_from": "the Materials Project"}, {"formula": "MgO", "space_group": "Fm-3m", "share_of_atoms": 0.286, "formation_energy_eV_per_atom": -2.973, "structure_is_from": "the Materials Project"}], "energy_above_that_mixture_meV_per_atom": -17}, "notes_on_the_results": {"notes": ["A learned potential took the relaxation's first steps, and DFT finished it. Its relaxation looked for no distortion of lower symmetry, except any that an order of spins or orbitals brings. A separate calculation of its harmonic phonons, in the same method, gave an imaginary mode. That may mean that the crystal would distort at 0 K. These values are for the structure as given.", "Through its 8 O, Mg shares edges with 4 Mg and 4 Au, and corners with 8 Au. Through its 4 O, Au shares edges with 2 Mg, and corners with 4 Mg and 4 Au (Au–O–Au 108°).", "Another structure of this formula, one from our own calculations in space group P2_1/c, lies 5 meV per atom below the crystal, which counts as a tie, and its volume is about 3% larger.", "The relaxed crystal is itself among the listed phases, one built by analogy with a form of CaAu₂O₄.", "No moments survive from a start with parallel spins.", "The band gap is direct, at Γ."]}, "run_times": {"relaxation_and_ground_state": ["The learned potential PET-MAD, first guess at the structure, which DFT may not use (14 atoms): 8 s on 4 vCPUs (AMD EPYC).", "Our DFT code, r²SCAN single point, 3 runs (14 atoms): from 6 s (32 k-points) to 14 s (245 k-points) on 4 vCPUs (AMD EPYC), summing to 32 s.", "Our DFT code, r²SCAN relaxation (14 atoms, 4×4×4 k-mesh, 6 steps): 11 s on 4 vCPUs (AMD EPYC).", "Our DFT code, r²SCAN single point with band energies, 2 runs (14 atoms, 4×4×4 k-mesh): 8 s (bands at 3 k-points) and 10 s (bands at 62 k-points) on 4 vCPUs (AMD EPYC).", "Our DFT code, r²SCAN+SOC single point with band energies (14 atoms, 32 k-points, bands at 7 k-points): 17 s on 4 vCPUs (AMD EPYC).", "Our DFT code, r²SCAN+SOC single point with band energies (14 atoms, 32 k-points, with a search for the band edges over many further k-points): 14 s on 16 vCPUs (AMD EPYC).", "Together these used 9.5 vCPU-minutes."]}}